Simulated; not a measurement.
{"material": "V3B4", "space_group": "Immm (71)", "method": "Plane-wave PAW DFT in our DFT code, on a perfect, fully ordered crystal, which may really be disordered, or stable only at another pressure or temperature. The main method, r²SCAN, relaxed it at 0 K within its space group, and searched its primitive cell for a lower electronic or magnetic state. Its Fermi surface is in r²SCAN, PBEsol, LAK (the meta-GGA of Lebeda, Aschebrock and Kümmel) and HSE06, all from that structure and any moments, with no further search. Spin–orbit coupling is left out unless it's named. The interpolated bands were cut into sheets at a row of energies, for a thermal mean at 295 K, and Chambers's formula was summed over the electrons' semiclassical orbits on them, without magnetic breakdown. Except in any section on phonons, the scattering isn't calculated. Every state is assumed to have either the same mean free path λ or the same relaxation time, whose size then cancels from the weak-field Hall coefficient.", "definitions": "The Hall tensor R is that of E = (R B) × J, and is negative for electrons. Its mean is a third of its trace. The Hall density is 1/|eR|, from that mean, and counts the carriers only for a single round pocket. ρλ is the resistivity times an equal path, and its mean is that of the mean conductivity. The Hall mobility is the size of the mean R over the mean resistivity, so in an anisotropic metal it mixes directions. It's left out where the anisotropy is extreme, or puts it above the mobility for every choice of axes. The ballistic conductance is per area of the named plane. x lies along a, y in the plane of a and b, and z at right angles to both.", "tests": "Our tests, as shares of a Hall tensor's largest component (or of 0.5e-10 m³/C, if that is more), for assumed scattering: in the main method, finer meshes and sheets moved about 4,000 metals' tensors at 0 K by a median 0.3%, about one in 100 by over 10%, and the worst by 56%. Our own sum over the triangles stands in for the orbits where the usual sheets failed, where ρλ differs over tenfold between directions, or where the tensors at 0 and 295 K lie very far apart. In PBEsol, VASP with BoltzTraP2 repeated 131 cells of up to 8 atoms within a median 2.5% for equal paths and 5% for equal times, though a tenth were over about 20% off, and the worst 73%. The finer settings moved the mean transverse magnetoresistance at 100 T nm by a median 0.3% of itself and up to 20%, where it's over 0.001%. HSE06's k-mesh is twice as coarse as the others', and neither it nor the phonons' meshes were tested.", "lab_check": "Our Hall coefficients missed their lab check, which was fixed beforehand for equal paths. In 15 nonmagnetic compounds at room temperature, two of them silicides and none an aluminide, the main method's differed from the measured ones by a median 59%, with one sign wrong, and 5 of 14 elements' signs were wrong too. For equal times the compounds' differed by 57%, with no sign wrong. With the phonons' own scattering they differed by 39%, with no sign wrong, in the 14 that gave a value. Most of the measurements are of films or were read off figures, and three doubtful ones were left out. Other studies of three of our worst misses, which we looked for only afterwards, differ from those used by up to tenfold and lie nearer to ours, so these figures may overstate our errors up to twofold.", "series": ["The B–V system: Hall coefficients", "Crystals in Immm with 2+2 B and 1+2 X in the primitive cell: Hall coefficients"], "doubts": ["Some of these results are doubtful; see the notes after them."], "with_the_phonons'_scattering": {"method": "The linearised Boltzmann equation was solved at 295 K, at each functional's own 0 K lattice and without spin–orbit coupling, with harmonic phonons and their couplings from density-functional perturbation theory. It leaves out thermal expansion, anharmonicity, defects and all other scattering. The mean free path is ρλ over the resistivity, averaged over three axes.", "by_method": {"r²SCAN": {"Hall_coefficient_1e-10_m3_C": {"field along a": -3.39, "field along b": -0.853, "field along c": -1.46, "mean": -1.9}, "resistivity_uohm_cm": {"along a": 8.56, "along b": 11.2, "along c": 10.6, "mean": 9.96}, "mean_free_path_nm": 9.39, "Hall_mobility_cm2_V_s": 19.0, "cell_lengths_A": [2.967, 3.025, 13.152]}}, "the_resistivity's_lab_check": "This method missed its lab check. At room temperature the main method differed from the measured phonon-limited resistivities of 10 compounds by a factor of 1.6 on average (7 too low). Studies of one compound can differ by 70%. It differed from 16 less certain values, most of which include defects' resistance, by a factor of 1.9 on average (15 too low)."}, "Hall_coefficient_at_295_K_for_assumed_scattering_1e-10_m3_C": {"r²SCAN": {"equal_mean_free_paths": {"field along a": -2.24, "field along b": -0.6, "field along c": -1.43, "mean": -1.42}, "equal_relaxation_times": {"field along a": -3.65, "field along b": -0.963, "field along c": -1.57, "mean": -2.06}}, "PBEsol": {"equal_mean_free_paths": {"field along a": -2.33, "field along b": -0.618, "field along c": -1.32, "mean": -1.42}, "equal_relaxation_times": {"field along a": -3.49, "field along b": -1.05, "field along c": -1.41, "mean": -1.98}}, "LAK": {"equal_mean_free_paths": {"field along a": -2.22, "field along b": -0.595, "field along c": -1.44, "mean": -1.42}, "equal_relaxation_times": {"field along a": -3.69, "field along b": -0.888, "field along c": -1.53, "mean": -2.04}}, "HSE06": {"equal_mean_free_paths": {"field along a": -2.07, "field along b": -0.432, "field along c": -1.93, "mean": -1.48}, "equal_relaxation_times": {"field along a": -3.81, "field along b": -0.765, "field along c": -1.93, "mean": -2.17}}}, "its_mean_for_equal_paths": {"sign": "All 4 methods with a value have it negative, though they share that assumption.", "range_across_methods_1e-10_m3_C": 0.06, "as_percent_of_their_mean_size": 4.2}, "from_that_mean": {"r²SCAN": {"sign": "as of electrons", "Hall_density_1e22_per_cm3": 4.39, "Hall_density_per_atom": 0.37, "Hall_mobility_for_each_nm_of_path_cm2_V_s": 1.52}, "PBEsol": {"sign": "as of electrons", "Hall_density_1e22_per_cm3": 4.39, "Hall_density_per_atom": 0.37, "Hall_mobility_for_each_nm_of_path_cm2_V_s": 1.56}, "LAK": {"sign": "as of electrons", "Hall_density_1e22_per_cm3": 4.4, "Hall_density_per_atom": 0.371, "Hall_mobility_for_each_nm_of_path_cm2_V_s": 1.5}, "HSE06": {"sign": "as of electrons", "Hall_density_1e22_per_cm3": 4.22, "Hall_density_per_atom": 0.356, "Hall_mobility_for_each_nm_of_path_cm2_V_s": 1.5}}, "by_band_in_r²SCAN_for_equal_paths": {"about": "The bands near the Fermi level, upwards in energy, but for those with next to no part. Two that a screw axis sticks together on a face of the zone count as one.", "bands": [{"percent_of_the_conductivity": 6.9, "part_of_the_mean_Hall_coefficient_1e-10_m3_C": 0.266}, {"percent_of_the_conductivity": 63.9, "part_of_the_mean_Hall_coefficient_1e-10_m3_C": 0.14}, {"percent_of_the_conductivity": 29.1, "part_of_the_mean_Hall_coefficient_1e-10_m3_C": -1.83}]}, "magnetoresistance": {"about": "The rise of the resistivity in a field, in % and to no finer than 0.001, for equal paths. It depends only on the field times the path. A mean is over fields and currents along x, y and z. These values have no lab check.", "transverse_mean": {"r²SCAN": {"100 T nm": 1.3, "1000 T nm": 34.0}, "PBEsol": {"100 T nm": 1.2, "1000 T nm": 33.0}, "LAK": {"100 T nm": 1.3, "1000 T nm": 35.0}, "HSE06": {"100 T nm": 1.3, "1000 T nm": 35.0}}, "longitudinal_mean": {"r²SCAN": {"100 T nm": 0.74, "1000 T nm": 17.0}, "PBEsol": {"100 T nm": 0.67, "1000 T nm": 17.0}, "LAK": {"100 T nm": 0.76, "1000 T nm": 17.0}, "HSE06": {"100 T nm": 0.75, "1000 T nm": 16.0}}, "in_r²SCAN_at_100_T_nm": {"field along x": {"current along x": 0.57, "current along y": 1.4, "current along z": 1.6}, "field along y": {"current along x": 0.74, "current along y": 0.87, "current along z": 1.7}, "field along z": {"current along x": 0.88, "current along y": 1.4, "current along z": 0.8}}}, "Fermi_surface": {"r²SCAN": {"rho_lambda_1e-16_ohm_m2": {"along a": 8.03, "along b": 10.0, "along c": 10.4, "mean": 9.36}, "mean_speed_1e5_m_s": 4.71, "ballistic_conductance_1e15_S_m2": {"(001)": 0.723, "(100)": 0.893, "(010)": 0.788, "(110)": 0.802, "(101)": 0.887, "(011)": 0.784, "(111)": 0.805}}, "PBEsol": {"rho_lambda_1e-16_ohm_m2": {"along a": 7.82, "along b": 9.76, "along c": 10.0, "mean": 9.09}, "mean_speed_1e5_m_s": 4.52, "ballistic_conductance_1e15_S_m2": {"(001)": 0.749, "(100)": 0.919, "(010)": 0.807, "(110)": 0.824, "(101)": 0.912, "(011)": 0.805, "(111)": 0.827}}, "LAK": {"rho_lambda_1e-16_ohm_m2": {"along a": 8.08, "along b": 10.0, "along c": 10.5, "mean": 9.43}, "mean_speed_1e5_m_s": 4.79, "ballistic_conductance_1e15_S_m2": {"(001)": 0.716, "(100)": 0.888, "(010)": 0.785, "(110)": 0.797, "(101)": 0.881, "(011)": 0.781, "(111)": 0.8}}, "HSE06": {"rho_lambda_1e-16_ohm_m2": {"along a": 8.49, "along b": 10.5, "along c": 10.8, "mean": 9.83}, "mean_speed_1e5_m_s": 5.79, "ballistic_conductance_1e15_S_m2": {"(001)": 0.692, "(100)": 0.844, "(010)": 0.751, "(110)": 0.764, "(101)": 0.838, "(011)": 0.747, "(111)": 0.767}}}, "at_0_K": {"Hall_coefficient_1e-10_m3_C": {"r²SCAN": {"equal_mean_free_paths": {"field along a": -2.43, "field along b": -0.475, "field along c": -1.43, "mean": -1.45}, "equal_relaxation_times": {"field along a": -3.71, "field along b": -0.871, "field along c": -1.56, "mean": -2.05}}}, "largest_change_of_a_component_with_finer_meshes_and_sheets_in_r²SCAN": {"equal_mean_free_paths": {"1e-10_m3_C": 0.005, "percent_of_the_largest_component": 0.2}, "equal_relaxation_times": {"1e-10_m3_C": 0.005, "percent_of_the_largest_component": 0.1}}}, "copper_calculated_likewise": {"Hall_coefficient_at_295_K_1e-10_m3_C": {"with_the_phonons'_scattering": {"r²SCAN": -0.399, "PBEsol": -0.389, "RPBE": -0.477}, "equal_mean_free_paths": {"r²SCAN": -0.357, "PBEsol": -0.358, "LAK": -0.35, "HSE06": -0.375}, "equal_relaxation_times": {"r²SCAN": -0.452, "PBEsol": -0.453, "LAK": -0.444, "HSE06": -0.472}}, "transverse_magnetoresistance_at_100_T_nm_percent": {"r²SCAN": 0.027, "PBEsol": 0.027, "LAK": 0.027, "HSE06": 0.028}}, "structure_in_r²SCAN": {"conventional_cell": {"lengths_A": [2.9674, 3.0253, 13.152], "angles_deg": [90.0, 90.0, 90.0]}, "primitive_vectors_A": [[-1.4837, 1.5126, 6.576], [1.4837, -1.5126, 6.576], [1.4837, 1.5126, -6.576]], "fractional_sites": [["V", 0.0, 0.0, 0.0], ["V", 0.1875, 0.6875, 0.5], ["V", 0.8125, 0.3125, 0.5], ["B", 0.4344, 0.4344, 0.0], ["B", 0.5656, 0.5656, 0.0], ["B", 0.3633, 0.8633, 0.5], ["B", 0.6367, 0.1367, 0.5]]}, "notes_on_the_results": {"doubts": ["In HSE06 the program warned of a possible lower state, with a gap or unpaired spins, though true metals can get that warning too. None was searched for."]}, "run_times": ["relaxation of the crystal in our DFT code, with no result as it ran out of memory: 633 s on 32 vCPUs (AMD EPYC 9755).", "r²SCAN relaxation of the crystal, with a search for lower electronic states, in our DFT code (7 atoms): 82 s on one H100.", "r²SCAN Fermi sheets at 295 K, with their orbits in a magnetic field, in our DFT code (7 atoms): 242 s on 16 vCPUs (AMD EPYC).", "r²SCAN Fermi sheets at 0 K, with their orbits in a magnetic field, in our DFT code, 2 runs (7 atoms): 88 to 92 s each on 16 vCPUs (AMD EPYC, Intel Xeon).", "PBEsol Fermi sheets at 295 K, with their orbits in a magnetic field, in our DFT code (7 atoms): 294 s on 16 vCPUs (Intel Xeon).", "LAK Fermi sheets at 295 K, with their orbits in a magnetic field, in our DFT code (7 atoms): 324 s on 16 vCPUs (Intel Xeon).", "HSE06 Fermi sheets at 295 K, with their orbits in a magnetic field, in our DFT code (7 atoms): 181 s on 16 vCPUs (AMD EPYC).", "r²SCAN phonons and their Hall coefficient, in our DFT code (7 atoms): 5,067 s on 32 vCPUs (AMD EPYC)."]}